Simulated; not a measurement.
{"material": "amorphous SiO₂/largely crystalline HfO₂ with an oxide layer of 50% Be and 50% Ho, at 10.9×10¹⁴ cations/cm²", "family": "thinner and thicker dipole layers between amorphous silica and largely crystalline hafnia", "design": {"dopant": "Ho", "codopant": "Be", "share": 50, "cations": 12}, "added_cations_1e14_per_cm2": {"Be": 5.44, "Ho": 5.44}, "method": "Learned potentials made this structure. NEP89 quenched the two films, and PET-MAD relaxed them, and then, with every mass set to 25 u, melted the middle of the stack at 5000 K, held it at 3200 K for 4.5 ps, cooled it to 1400 K in 9 ps and then to 100 K, and relaxed it. r²SCAN in our DFT code at 500 eV (PAW, Γ point, dipole correction) then relaxed it for up to 12 steps, towards 0.12 eV/Å. Atoms tagged 0 stayed where the potentials put them, and those tagged 2 moved as one body. The undoped stacks' and crystalline oxides' values were calculated beforehand in our DFT code, with the same PAW files. A threshold shift is the vacuum step of a blank, which is the same stack with a layer of HfO₂, less this stack's. The learned potential is poor for open 4f shells, so it melted Y in place of Ho, and only the DFT relaxation tells the two apart. There Ho is trivalent, with its 4f electrons held in the core, so their levels are left out of the gap. The blank's layer has as many cations as this one. What HSE06 adds to the blank is taken from a blank with eight. No cell was tested for whether bonds still join the silica to the hafnia.", "check_against_measurements": "At this dose the method failed its check. With La, Al and Y, mean shifts from the blank were 0.37 V off, where predicting no shift gives 0.29, though the three came out in the measured order. From the stack with no layer, which wasn't the check's zero, they were 0.20 V off. The measured values were interpolated or scaled from other doses, and the other elements and quantities are unchecked at this one. No measured shift was compared for Be. No measured shift was compared for Ho.", "limits": "There is no silicon channel, gate metal or fixed charge, and the layer was put at the interface by hand. The potentials have no explicit long-range electrostatics. PET-MAD's energies favour large dipoles more than r²SCAN's do, so it probably exaggerates differences between layers. The slab's free faces can set its gap. The melt's height is fixed by an assumed volume for each oxide, which the added thickness mostly repeats.", "note": "This is one small glass. Its step scatters from glass to glass by 0.6 to 1.2 V, depending on the layer, so only the mean of many is a prediction. A state's shares are as our DFT code divides it among the atoms, and another division would give other shares.", "caution": "Some of these results are doubtful; see the notes after them.", "zero_of_the_shifts": "The blank only adds HfO₂ to HfO₂, which should shift nothing, yet its vacuum step lies 0.41 ± 0.05 V from that of the stack with no layer, for an unknown cause. So the zero of these shifts is unsure by about that much, and those from the blank were mostly more negative than the measured ones. This layer's mean shift is negative from the blank and positive from the stack with no layer, so the calculation doesn't show which way it moves a threshold.", "threshold_shift_of_all_cells_V": {"mean": -0.375, "standard_error": 0.075, "cells": 128, "mean_from_the_stack_with_no_layer": 0.035}, "r2SCAN": {"vacuum_step_hafnia_less_silica_eV": -0.466, "slab_gap_eV": 4.105, "highest_filled_state_shares": {"O": 0.95, "Si": 0.0, "Hf": 0.05, "Be": 0.0, "Ho": 0.0}, "lowest_empty_state_shares": {"O": 0.4, "Si": 0.0, "Hf": 0.59, "Be": 0.0, "Ho": 0.0}, "threshold_shift_V": -1.251, "largest_force_left_eV_per_angstrom": 0.08, "dopants": {"Be": {"effective_coordination_number": 3.06, "oxygen_bond_angstrom": 1.565, "share_of_its_oxygens_on_Si": 0.47, "share_of_its_oxygens_on_Hf": 0.41}, "Ho": {"effective_coordination_number": 5.04, "oxygen_bond_angstrom": 2.261, "share_of_its_oxygens_on_Si": 0.52, "share_of_its_oxygens_on_Hf": 0.48}}, "Si_O_Si_bridges": 37, "oxygens_on_one_Si": 22, "O_O_bonds": 0}, "structure_from_the_learned_potentials": {"cell_angstrom": [10.5, 10.5, 29.0], "elements": "O O Si O O O O O O Si Si Si Si O O Si O Si O O O Si Si O O Si O O Si O O O O Si O Si Si O O Si O O O O O O O O Si O O O Si O O O O Si Si Si Si O Si Si O O O O O Si O O Hf O O Hf O Hf Hf O O O Hf Hf O O Hf O Hf O Hf O O O Hf O Hf O O O O O Hf O O O O O O O O O O O O O O O O Hf O O Hf Hf O O O Hf O O Hf Hf O O O Hf O O Hf Hf O Hf Hf Hf Be O O O O O Ho O Be Ho O Be Ho Be O Ho O Be O Ho Ho O Be O O O O", "tags": "110010010100100011101110111010101001111001101001011001010110000100111010212121212121211122222212111112212222111211112111111211222211222212212122111111111111111111111111111", "positions_angstrom": [[8.301, 3.67, 15.155], [4.447, 8.601, 9.776], [0.344, 5.976, 6.064], [9.718, 9.804, 5.252], [5.294, 4.646, 10.384], [4.152, 6.838, 7.751], [7.251, 0.693, 5.137], [3.765, 5.534, 12.354], [0.529, 8.757, 7.371], [7.112, 1.256, 10.669], [0.458, 9.596, 8.743], [3.5, 6.407, 6.324], [5.247, 5.02, 11.959], [6.832, 5.11, 6.614], [0.654, 3.058, 7.796], [5.507, 4.121, 6.482], [6.901, 10.403, 9.678], [9.744, 7.99, 11.045], [1.228, 1.207, 12.12], [6.113, 8.684, 7.756], [6.555, 2.253, 16.805], [6.228, 3.993, 9.245], [1.588, 3.8, 15.227], [4.323, 5.068, 5.867], [4.997, 1.476, 14.196], [3.179, 6.954, 12.94], [5.741, 3.668, 12.764], [5.189, 3.599, 7.99], [0.736, 2.122, 9.112], [5.562, 2.706, 5.61], [3.104, 4.12, 15.562], [8.28, 10.356, 7.34], [8.472, 1.148, 11.515], [6.818, 10.139, 8.023], [4.544, 0.043, 5.22], [7.97, 2.277, 15.907], [6.674, 10.076, 19.105], [5.917, 1.094, 11.776], [9.796, 8.964, 9.689], [5.759, 1.071, 5.774], [3.595, 9.379, 7.371], [2.976, 7.956, 11.678], [6.903, 2.606, 9.8], [9.48, 6.137, 6.994], [3.643, 2.383, 12.032], [8.721, 3.647, 7.344], [3.735, 7.748, 5.362], [1.814, 9.12, 9.546], [0.486, 8.895, 5.737], [10.176, 2.636, 10.169], [7.348, 8.976, 13.368], [1.92, 6.02, 6.542], [4.563, 8.34, 8.175], [9.241, 3.505, 12.562], [1.916, 9.595, 5.292], [7.456, 5.101, 8.96], [0.292, 7.362, 5.168], [3.027, 9.066, 10.548], [5.074, 2.148, 12.75], [8.717, 0.44, 5.869], [3.476, 9.358, 5.742], [0.119, 4.393, 5.585], [10.071, 3.192, 6.579], [2.56, 1.441, 11.276], [9.642, 1.796, 5.867], [0.574, 0.648, 8.367], [3.373, 0.013, 11.137], [2.218, 2.056, 9.809], [5.405, 0.139, 18.177], [8.234, 5.179, 7.481], [10.105, 8.869, 12.334], [5.866, 0.78, 7.37], [6.498, 5.922, 22.337], [9.486, 8.543, 15.548], [4.75, 7.036, 22.046], [5.5, 0.684, 15.946], [6.497, 4.549, 23.809], [4.399, 4.423, 19.724], [1.251, 3.259, 23.437], [7.954, 9.848, 18.146], [3.0, 4.55, 23.807], [6.997, 0.88, 20.039], [8.25, 8.509, 23.432], [0.912, 2.696, 19.823], [1.252, 9.764, 21.85], [0.618, 0.707, 14.607], [4.222, 7.968, 15.971], [3.074, 0.276, 20.201], [2.998, 5.922, 22.334], [2.999, 9.799, 23.809], [9.999, 0.676, 22.333], [9.999, 4.552, 23.809], [3.0, 2.109, 23.863], [6.5, 7.359, 23.861], [9.367, 8.521, 17.702], [1.251, 4.513, 21.853], [1.187, 9.919, 19.579], [2.57, 9.221, 15.863], [0.977, 2.729, 16.294], [9.296, 3.186, 19.72], [5.456, 2.761, 19.242], [8.248, 4.514, 21.854], [8.25, 3.258, 23.436], [0.502, 9.835, 17.529], [10.0, 2.11, 23.861], [2.998, 7.358, 23.859], [4.75, 1.787, 22.046], [10.0, 7.362, 23.86], [1.369, 3.262, 13.703], [8.551, 5.804, 13.412], [4.51, 4.873, 17.784], [8.248, 9.763, 21.849], [0.171, 6.734, 17.541], [7.928, 7.126, 17.265], [9.864, 5.762, 20.28], [2.962, 3.009, 19.925], [8.249, 7.038, 22.045], [3.041, 5.954, 20.202], [4.867, 7.642, 17.976], [1.595, 0.607, 16.375], [2.482, 8.245, 19.456], [7.774, 0.952, 15.03], [7.51, 2.523, 18.766], [6.499, 0.673, 22.336], [3.614, 1.144, 16.729], [0.976, 4.44, 18.726], [9.999, 9.802, 23.802], [1.25, 8.509, 23.433], [4.749, 9.76, 21.852], [1.251, 1.79, 22.046], [6.293, 6.068, 17.783], [1.034, 6.545, 19.369], [4.75, 4.511, 21.851], [6.5, 2.109, 23.862], [6.5, 9.8, 23.808], [4.75, 8.506, 23.435], [2.876, 6.539, 16.44], [8.249, 1.79, 22.045], [2.999, 0.673, 22.337], [4.468, 7.809, 19.887], [1.249, 7.039, 22.044], [3.853, 1.44, 18.796], [9.998, 5.924, 22.337], [4.75, 3.258, 23.435], [7.815, 6.379, 12.165], [5.808, 9.263, 15.715], [1.73, 6.649, 13.557], [10.363, 8.325, 19.531], [8.934, 2.27, 17.244], [1.689, 1.358, 18.438], [9.915, 4.387, 17.176], [4.218, 7.683, 13.919], [9.396, 2.441, 11.448], [6.278, 8.629, 11.668], [10.497, 6.56, 11.041], [1.079, 1.747, 13.52], [0.266, 5.163, 12.648], [3.546, 5.141, 16.567], [5.796, 6.032, 19.92], [7.449, 7.562, 15.036], [6.204, 8.796, 19.929], [8.944, 4.529, 20.36], [0.497, 5.08, 15.313], [9.23, 10.204, 13.703], [1.075, 7.379, 15.559], [5.773, 6.418, 15.859], [8.459, 4.195, 13.696], [10.408, 0.85, 20.229], [8.119, 7.541, 11.146], [6.244, 6.302, 12.194], [7.573, 4.507, 18.313]]}, "structure_after_r2SCAN": {"cell_angstrom": [10.5, 10.5, 29.0], "elements": "O O Si O O O O O O Si Si Si Si O O Si O Si O O O Si Si O O Si O O Si O O O O Si O Si Si O O Si O O O O O O O O Si O O O Si O O O O Si Si Si Si O Si Si O O O O O Si O O Hf O O Hf O Hf Hf O O O Hf Hf O O Hf O Hf O Hf O O O Hf O Hf O O O O O Hf O O O O O O O O O O O O O O O O Hf O O Hf Hf O O O Hf O O Hf Hf O O O Hf O O Hf Hf O Hf Hf Hf Be O O O O O Ho O Be Ho O Be Ho Be O Ho O Be O Ho Ho O Be O O O O", "tags": "110010010100100011101110111010101001111001101001011001010110000100111010212121212121211122222212111112212222111211112111111211222211222212212122111111111111111111111111111", "positions_angstrom": [[8.175, 3.905, 15.046], [4.46, 8.668, 9.751], [0.344, 5.976, 6.064], [9.718, 9.804, 5.252], [5.261, 4.704, 10.342], [4.152, 6.838, 7.751], [7.251, 0.693, 5.137], [3.738, 5.584, 12.351], [0.529, 8.757, 7.371], [7.092, 1.295, 10.653], [0.458, 9.596, 8.743], [3.5, 6.407, 6.324], [5.208, 5.089, 11.914], [6.832, 5.11, 6.614], [0.654, 3.058, 7.796], [5.507, 4.121, 6.482], [6.887, 10.44, 9.671], [9.62, 8.108, 11.023], [1.258, 1.239, 12.046], [6.113, 8.684, 7.756], [6.433, 2.519, 16.714], [6.217, 4.027, 9.236], [1.524, 4.012, 14.984], [4.323, 5.068, 5.867], [4.874, 1.607, 14.109], [3.153, 7.04, 12.829], [5.739, 3.752, 12.711], [5.189, 3.599, 7.99], [0.733, 2.119, 9.101], [5.562, 2.706, 5.61], [3.036, 4.352, 15.296], [8.28, 10.356, 7.34], [8.444, 1.239, 11.52], [6.818, 10.139, 8.023], [4.544, 0.043, 5.22], [7.846, 2.52, 15.824], [6.459, 10.269, 18.878], [5.889, 1.158, 11.743], [9.755, 9.048, 9.664], [5.759, 1.071, 5.774], [3.595, 9.379, 7.371], [2.916, 7.9, 11.487], [6.907, 2.655, 9.796], [9.48, 6.137, 6.994], [3.651, 2.481, 11.894], [8.721, 3.647, 7.344], [3.735, 7.748, 5.362], [1.817, 9.152, 9.503], [0.486, 8.895, 5.737], [10.18, 2.659, 10.151], [7.214, 9.153, 13.272], [1.92, 6.02, 6.542], [4.563, 8.34, 8.175], [9.13, 3.677, 12.45], [1.916, 9.595, 5.292], [7.455, 5.124, 8.955], [0.292, 7.362, 5.168], [3.022, 9.111, 10.496], [5.045, 2.246, 12.67], [8.717, 0.44, 5.869], [3.476, 9.358, 5.742], [0.119, 4.393, 5.585], [10.071, 3.192, 6.579], [2.582, 1.479, 11.21], [9.642, 1.796, 5.867], [0.574, 0.648, 8.367], [3.387, 0.033, 11.126], [2.236, 2.058, 9.738], [5.172, 0.342, 17.985], [8.234, 5.179, 7.481], [9.985, 8.971, 12.32], [5.866, 0.78, 7.37], [6.169, 6.161, 22.054], [9.299, 8.732, 15.313], [4.42, 7.274, 21.763], [5.423, 0.879, 15.859], [6.167, 4.788, 23.526], [4.139, 4.652, 19.475], [0.921, 3.497, 23.154], [7.702, 10.002, 17.881], [2.671, 4.788, 23.525], [6.779, 1.09, 19.778], [7.92, 8.747, 23.15], [0.617, 2.936, 19.615], [0.922, 10.002, 21.567], [0.401, 0.947, 14.451], [4.109, 8.213, 15.758], [2.79, 0.525, 19.953], [2.668, 6.161, 22.052], [2.669, 10.038, 23.526], [9.67, 0.914, 22.05], [9.67, 4.79, 23.527], [2.67, 2.347, 23.581], [6.17, 7.597, 23.579], [9.174, 8.717, 17.442], [0.921, 4.752, 21.57], [0.928, 10.16, 19.308], [2.432, 9.429, 15.61], [0.867, 2.999, 16.071], [9.107, 3.432, 19.629], [5.226, 2.994, 19.06], [7.918, 4.752, 21.571], [7.92, 3.497, 23.154], [0.313, 10.024, 17.238], [9.67, 2.349, 23.578], [2.669, 7.597, 23.576], [4.42, 2.026, 21.764], [9.67, 7.6, 23.578], [1.291, 3.43, 13.477], [8.467, 5.981, 13.321], [4.389, 5.108, 17.54], [7.918, 10.002, 21.566], [0.027, 6.959, 17.257], [7.808, 7.23, 17.034], [9.569, 6.051, 19.98], [2.7, 3.265, 19.645], [7.919, 7.277, 21.762], [2.756, 6.192, 19.924], [4.699, 7.901, 17.763], [1.446, 0.84, 16.177], [2.24, 8.502, 19.198], [7.647, 1.177, 14.973], [7.34, 2.775, 18.688], [6.169, 0.911, 22.053], [3.452, 1.37, 16.528], [0.738, 4.68, 18.487], [9.669, 10.04, 23.52], [0.921, 8.747, 23.15], [4.419, 9.999, 21.569], [0.921, 2.029, 21.763], [6.1, 6.345, 17.662], [0.777, 6.761, 19.147], [4.421, 4.75, 21.568], [6.17, 2.347, 23.58], [6.17, 10.038, 23.525], [4.42, 8.745, 23.152], [2.769, 6.769, 16.161], [7.919, 2.028, 21.762], [2.669, 0.912, 22.054], [4.198, 8.082, 19.68], [0.919, 7.277, 21.761], [3.612, 1.689, 18.583], [9.669, 6.162, 22.054], [4.421, 3.496, 23.152], [7.741, 6.507, 12.052], [5.714, 9.469, 15.559], [1.693, 6.824, 13.439], [10.119, 8.563, 19.257], [8.808, 2.602, 17.153], [1.445, 1.577, 18.186], [9.854, 4.65, 16.86], [4.236, 7.902, 13.663], [9.315, 2.574, 11.384], [6.096, 8.687, 11.666], [10.343, 6.67, 10.99], [0.963, 1.91, 13.354], [0.162, 5.336, 12.602], [3.492, 5.396, 16.279], [5.493, 6.31, 19.725], [7.327, 7.665, 14.846], [5.967, 9.023, 19.732], [8.512, 4.882, 19.875], [0.415, 5.29, 15.029], [9.058, 10.366, 13.615], [0.968, 7.671, 15.352], [5.61, 6.625, 15.695], [8.348, 4.377, 13.575], [10.118, 1.066, 19.936], [7.984, 7.706, 11.079], [6.186, 6.386, 12.122], [7.4, 4.838, 18.552]]}, "notes_on_the_results": {"known_limit": "Where our DFT code holds a lanthanide's 4f shell in the core, it uses pslibrary's PAW files with an added f projector. That projector was set by agreement with VASP, so a repeat in VASP isn't wholly independent. "}, "run_times": ["melt and quench of 2 cells with the learned potential PET-MAD, 64 runs (171 atoms): 2,297 to 5,352 s each on 4 vCPUs (AMD EPYC, Intel Xeon).", "r²SCAN relaxation in our DFT code, 128 runs (171 atoms): 134 to 730 s each on 16 vCPUs (AMD EPYC, Intel Xeon).", "HSE06 single point in our DFT code, 4 runs (171 atoms): 404 to 484 s each on 16 vCPUs (AMD EPYC)."]}